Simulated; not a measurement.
{"formula": "LaGe", "space_group": "Cmcm", "property": "relaxed structure and formation energy", "method": {"name": "r²SCAN", "program": "dft", "known_error": "On alloys and other crystals with few anions or none in our tests, it missed measured formation enthalpies by 0.05 eV per atom and volumes by 1.5% on average. Its competing phases and elements may have used any of our builds. Put on one zero, their energies agreed within 0.13 meV per atom in nine of ten, but about one magnetic run in fifty ended in another state."}, "notes": ["A learned potential took the relaxation's first steps, and DFT finished it. No distortion of lower symmetry was looked for, except any that an order of spins or orbitals brings, so the crystal may be unstable against one.", "The hull is built from a list of measured and predicted phases of these elements, in the same method. Most of those were relaxed by a learned potential and then loosely by DFT, which in a few left the potential's cell as it was.", "The states at the Fermi level are averaged over about 0.1 eV.", "A crystal with this formula and space group has been made, but this one began from another, predicted structure, and needn't have the same arrangement of atoms.", "The formation energy is relative to double hcp La and diamond Ge."], "caution": "Some of these results are doubtful; see the notes after them.", "values": {"formation_energy_eV_per_atom": -0.932, "energy_above_hull_meV_per_atom": 11, "cohesive_energy_eV_per_atom": 4.84, "band_gap_eV": 0.0, "states_at_fermi_level_per_eV_per_atom": 0.55, "unenhanced_sommerfeld_coefficient_mJ_per_K2_per_mol_of_atoms": 1.3, "density_g_per_cm3": 6.5, "volume_Å3_per_atom": 27.03, "magnetic_order": "antiferromagnetic", "kind_of_order_is_decided_in_this_method": true, "net_moment_μB_per_formula_unit": 0.0, "dimensions_of_bonding": 3, "is_polar": false, "nearest_neighbours_Å": {"Ge–Ge": 2.68, "La–Ge": 3.17}, "neighbours": {"La": "7 Ge (4 at 3.17, 1 at 3.26 and 2 at 3.36 Å) and 6 La (2 at 3.82 and 4 at 3.97 Å)", "Ge": "2 Ge at 2.68 Å (101° apart) and 7 La (4 at 3.17, 1 at 3.26 and 2 at 3.36 Å)"}, "lowest_mixture_of_other_formulas": [{"formula": "La4Ge3", "space_group": "I-43d", "share_of_atoms": 0.636, "formation_energy_eV_per_atom": -0.974, "structure_is_by_analogy": true}, {"formula": "La3Ge5", "space_group": "Fdd2", "share_of_atoms": 0.364, "formation_energy_eV_per_atom": -0.855, "structure_is_from": "the Materials Project"}], "energy_above_that_mixture_meV_per_atom": -1}, "measured": ["Measured on LaGe (Pnma): Sommerfeld coefficient 2.5 mJ/(K² mol of atoms) (from the heat capacity, on a single crystal).", "Measured on LaGe (Pnma): band gap 0 eV (metallic, no gap).", "Measured on LaGe (Pnma): band gap 0 eV (a metal, no gap)."], "structure": {"cell": {"a": 4.578, "b": 11.439, "c": 4.13}, "sites": [["La", "4c", 0, 0.1404, 0.25], ["Ge", "4c", 0, 0.4254, 0.25]], "relaxed_in": "r²SCAN", "before_relaxation": {"source": "a calculated one from the Alexandria database", "space_group": "Cmcm", "cell": {"a": 4.623, "b": 11.346, "c": 4.137}, "sites": [["La", "4c", 0, 0.138, 0.25], ["Ge", "4c", 0, 0.422, 0.25]]}}, "notes_on_the_results": {"notes": ["The crystal lies 11 meV per atom above another structure of this formula, a measured one (COD 7222537) in space group Cmcm too but with its atoms arranged differently. That structure has a formation energy of −0.942 eV per atom and 27.0 Å³ per atom, and is listed with 8 atoms in its primitive cell. On its own mesh of k-points, that structure's gap is zero in r²SCAN.", "The relaxed crystal is itself among the listed phases.", "Only some starts reach its moments, and DFT often gives such a metal moments that the real one lacks, so this one's may not be real."]}, "run_times": {"relaxation_and_ground_state": ["The learned potential PET-MAD, first guess at the structure, which DFT may not use (4 atoms): 9 s on 4 vCPUs (AMD EPYC).", "r²SCAN single point, 8 runs: from 11 s (4 atoms, 90 k-points, spin-polarised) to 33 s (8 atoms, 168 k-points, spin-polarised, light settings) on 4 vCPUs (Intel Xeon), summing to 2.9 min.", "r²SCAN single point, 3 runs (8 atoms, spin-polarised): from 12 s (192 k-points, light settings) to 53 s (972 k-points) on 16 vCPUs (Intel Xeon), summing to 88 s.", "r²SCAN relaxation, 4 runs: from 16 s (4 atoms, 1,920 k-points, 4 steps) to 1.8 min (8 atoms, 972 k-points, spin-polarised, 4 steps) on 16 vCPUs (Intel Xeon), summing to 3.1 min.", "r²SCAN relaxation (4 atoms, 420 k-points, 5 steps): 21 s on 4 vCPUs (Intel Xeon).", "r²SCAN single point with band energies (8 atoms, 972 k-points, bands at 186 k-points, spin-polarised): 51 s on 16 vCPUs (Intel Xeon).", "Together these used 1.7 vCPU-hours."]}}